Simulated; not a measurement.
{"title": "SiHSiH₃(g) + H* → SiH₂(SiH₃)*, at a surface Si atom on H-covered Si(001)-2×1", "sort": "insertion in a surface bond", "process": "epitaxy on Si from the vapour, or its doping, pretreatment or contamination", "equation": "SiHSiH₃(g) + H* → SiH₂(SiH₃)*", "surface": "H-covered Si(001)-2×1: rows of dimers, eight to a cell. Each dangling bond bears H. The site is a surface Si atom. In the equation, * marks a group on the surface.", "molecules": ["silylsilylene"], "series": [{"series": "insertion in a surface bond, as the reaction changes (crystal: Si; face: (001)-2×1; cover of the other sites: H; at a surface Si atom)", "what_changes": "the reaction", "here": "SiHSiH₃(g) + H* → SiH₂(SiH₃)*"}, {"series": "insertion in a surface bond, as the crystal changes (reaction: SiHSiH₃(g) + H* → SiH₂(SiH₃)*; face: (001)-2×1; cover of the other sites: H)", "what_changes": "the crystal", "here": "Si, at a surface Si atom"}, {"series": "insertion in a surface bond, as the face changes (reaction: SiHSiH₃(g) + H* → SiH₂(SiH₃)*; crystal: Si; cover of the other sites: H)", "what_changes": "the face", "here": "(001)-2×1, at a surface Si atom"}, {"series": "insertion in a surface bond, as the site's atoms change (reaction: SiHSiH₃(g) + H* → SiH₂(SiH₃)*; crystal: Si; face: (001)-2×1; cover of the other sites: H)", "what_changes": "the site's atoms", "here": "at a surface Si atom"}], "method": {"slab": "The slab has 7 atomic layers, and was built at the bulk's r²SCAN+rVV10 lattice constants. Its lowest two layers are held, as is the underside's ending of H. The top's reconstruction and cover were chosen, and weren't tested against others. For this record DFT relaxed all but the 64 held atoms of the slab's 160 (Si₁₁₂H₄₈), in a periodic cell of 15.37 by 15.37 Å at 90° (2.36 nm²) that is 27.5 Å high.", "dft": "Plane-wave PAW DFT in our DFT code, with a cutoff of 510 eV (around which the plane waves fade out), the single k-point (0.25, 0.25), Gaussian smearing of 0.02 eV and a dipole correction. Each gas is one molecule in a box, at the same cutoff. Structures were converged on r²SCAN+rVV10's own forces, to 0.03 eV/Å unless a doubt says otherwise, by our optimiser, in which a learned potential only chooses the next point. Each energy is then a single point with a search for lower electronic states, magnetic ones included. The values in HSE06-D3(BJ), rev-vdW-DF2, RPBE and ωB97M-V are such single points on r²SCAN+rVV10's structures, and not those methods' own minima or saddles. RPBE has no dispersion term, so can put a state that dispersion binds, as it does a large adsorbed molecule, far too high.", "search": "Paths were searched with the potential PET-MAD (PET-MAD-S 1.6, learned from r²SCAN without spin), with D3(BJ) added. From 1 choice of reacting atoms it relaxed 80 poses with the bonds half made, tried to climb from 16 of them to saddles, and drove the bonds from 10 other starts, and found 6 paths, repeats included. One of the lowest paths was then tried in DFT. A lower path, or another reaction altogether, may exist. Any barrier between the gas and the path's start wasn't searched for in DFT.", "clusters": "A value “on a cluster” is the slab's in ωB97M-V, plus the named method's less ωB97M-V's on H14Si6, which is cut from each structure around the reacting atoms, with H on its 8 cut bonds. A gas is its own cluster. Those runs are our DFT code's, all-electron and scalar-relativistic, with the functionals in x2c-TZVPPall with added diffuse functions, and with no counterpoise correction. CCSD(T) is on restricted Hartree–Fock orbitals, with a frozen core and frozen natural orbitals, in x2c-TZVPPall, and MP2 adds the step to x2c-QZVPPall with diffuse functions, without extrapolating. Whatever the cluster leaves out, such as most of a molecule's binding by dispersion, stays the hybrid's. As a test of the cut, the change from r²SCAN+rVV10 to ωB97M-V in the reaction energy differs by 0.08 eV between cluster and slab, or 3% of that value.", "zero_point_terms": "They are harmonic, from the vibrations of 12 atoms at and around the reacting bonds, with all the others held. Each is for r²SCAN+rVV10's own states, and needn't suit a method whose value is between others."}, "known_errors": ["This sort of step hasn't been checked against measurements. Where 17 of our saddles' energies from the gas were set against experiments, mostly for small molecules on silicon and metals, r²SCAN+rVV10 was off by 0.38 eV on average (70% of their mean size), and too low in 16. On the same structures the error was 0.30 eV (55%) in rev-vdW-DF2, 0.28 eV (51%) in RPBE.", "In 94 random steps of this kind, a second search with two to four times the tries found a path more than 0.1 eV lower, or one with no barrier, in 6, where barriers averaged 1.0 eV. Six slower ones hadn't ended, and neither search can find a mechanism that wasn't among its routes.", "On our structures, mostly of non-metals, VASP's single points repeated 133 of r²SCAN+rVV10's barriers to 0.008 eV on average (1% of their mean size), and 159 reaction energies to 0.012 eV (1%). A finer k-mesh moved such values by under 0.01 eV on average (under 1%), and by 0.17 eV at most.", "Energies are electronic ones, extrapolated to no smearing, with no zero-point, thermal or entropy terms and no spin–orbit coupling. They hold for this slab and coverage, and the slab's size wasn't varied for this case."], "doubts": ["Some of these results are doubtful; see the notes after them."], "reacting_bonds": {"site_and_mechanism": "the Si atom enters the Si–H bond", "bonds_to_form": ["Si161–Si11", "Si161–H159"], "bonds_to_break": ["Si11–H159"]}, "outcome": "No barrier was found along this path. DFT followed it downhill to the reacted state. It starts 0.17 eV below the reactants apart, with the gas's nearest atom 3.1 Å from one of the surface's.", "values": [{"quantity": "barrier from the path's start to its end", "definition": "No saddle was found, in r²SCAN+rVV10. The other methods didn't test that.", "eV": {"r²SCAN+rVV10": 0.0}}, {"quantity": "reaction energy", "definition": "The energy of the path's end less that of the reactants apart. It's negative where the step releases energy. The product is the minimum in which this path ends, and may not be the lowest.", "eV": {"r²SCAN+rVV10": -3.02, "CCSD(T) on a cluster": -2.87, "HSE06-D3(BJ)": -3.15, "rev-vdW-DF2": -2.81, "RPBE": -2.34, "ωB97M-V": -2.79}, "agreement": "The slab's 4 methods with dispersion agree on the sign, and span 0.36 eV, or 12% of r²SCAN+rVV10's value. RPBE, without dispersion, has the same sign as r²SCAN+rVV10.", "zero_point_term_to_add_eV": {"r²SCAN+rVV10": 0.12}}], "states": {"about": "All of these are r²SCAN+rVV10's, unless a key names another method. An atom's number is its place in the cell, and a bonded neighbour is any atom within about 1.3 times the sum of the covalent radii, which at a saddle can be a mere contact. Energies count from the surface before the step, with any arriving gas far away. Stiff vibrations are the harmonic ones above 1300 cm⁻¹, of the atoms around the reacting bonds alone. Bader's charges are left out where their basins were doubtful, and on a slab with covalent bonds between like atoms, where their signs can mislead. Löwdin's are on another scale, and are too positive by the electrons that their orbitals miss, as their mean shows. A slab's gap and edges are those of the whole thin slab at its k-points, surface states and underside included, so they aren't the material's own. Those points omit Γ, so they can overstate even the slab's gap, and serve only to compare states. Where a molecule has no bound empty level, its LUMO is a state of its box. The dipole is the whole cell's, and is positive where its positive end is on top.", "in_order": [{"state": "the surface before the step", "is": "a minimum", "lengths_Å": {"Si11–H159": 1.49}, "stiff_vibrations_per_cm": [2154, 2161], "bonded_neighbours_Å": {"Si11": "H159 1.49, Si23 2.36, Si27 2.36, Si12 2.41", "H159": "Si11 1.49"}, "loewdin_charges_e": {"Si11": 0.15, "H159": -0.04, "mean of all atoms": 0.04}, "gap_eV": {"r²SCAN+rVV10": 1.98, "HSE06-D3(BJ)": 2.43}, "band_edges_from_the_vacuum_eV": {"r²SCAN+rVV10": {"highest_filled": -5.37, "lowest_empty": -3.4}, "HSE06-D3(BJ)": {"highest_filled": -5.62, "lowest_empty": -3.19}}, "dipole_e_Å": 0.21}, {"state": "the arriving gas", "is": "a molecule of Si₂H₄", "stiff_vibrations_per_cm": [2036, 2134, 2197, 2212], "bonded_neighbours_Å": {"Si161": "H166 1.52, Si162 2.36"}, "loewdin_charges_e": {"Si161": 0.19, "mean of all atoms": 0.05}, "homo_lumo_gap_eV": {"r²SCAN+rVV10": 2.18, "HSE06-D3(BJ)": 2.6}}, {"state": "the path's start", "is": "no minimum, but the point from which DFT's free relaxation began, as the potential's search placed it", "energy_eV": -0.17, "lengths_Å": {"Si161–Si11": 4.36, "Si161–H159": 3.12, "Si11–H159": 1.5}}, {"state": "the path's end", "is": "a minimum", "energy_eV": -3.02, "lengths_Å": {"Si161–Si11": 2.34, "Si161–H159": 1.49, "Si11–H159": 3.14}, "stiff_vibrations_per_cm": [2154, 2179, 2190, 2205, 2215, 2217], "bonded_neighbours_Å": {"Si11": "Si161 2.34, Si27 2.36, Si23 2.36, Si12 2.41", "H159": "Si161 1.49", "Si161": "H166 1.49, H159 1.49, Si162 2.34, Si11 2.34"}, "loewdin_charges_e": {"Si11": 0.01, "H159": -0.06, "Si161": 0.25, "mean of all atoms": 0.04}, "gap_eV": {"r²SCAN+rVV10": 1.97, "HSE06-D3(BJ)": 2.43}, "dipole_e_Å": 0.21}]}, "structures": {"about": "Positions in Å of the reacting groups and the atoms that hold them, with the vacuum along +z. The slab is periodic in its plane, so two bonded atoms may be printed a cell apart. The minima and saddles are r²SCAN+rVV10's.", "the path's start": "Si11 8.41 7.69 14.98; Si12 10.82 7.69 14.99; Si23 7.80 5.76 13.77; Si27 7.80 9.61 13.77; H159 7.88 7.69 16.39; Si161 8.56 6.45 19.16; Si162 9.12 8.22 20.62; H163 10.50 8.75 20.48; H164 8.19 9.37 20.80; H165 9.08 7.42 21.89; H166 7.09 6.66 19.50", "the path's end": "Si11 8.39 7.69 14.99; Si12 10.80 7.69 14.98; Si23 7.79 5.76 13.76; Si27 7.81 9.61 13.75; H159 6.25 8.72 17.05; Si161 7.47 7.86 17.14; Si162 9.03 8.82 18.60; H163 9.73 9.94 17.92; H164 8.37 9.33 19.83; H165 10.03 7.79 18.99; H166 7.05 6.53 17.66"}, "notes_on_the_results": {"doubts": ["The single point of the arriving gas has a force of 0.20 eV/Å, where the run that made its structure had 0.01."]}, "run_times": ["relaxations with the learned potential PET-MAD and D3(BJ) (160 atoms): 26 s on 8 vCPUs (AMD EPYC).", "search for the step's paths with the learned potential PET-MAD and D3(BJ) (166 atoms): 3,163 s on 16 vCPUs (AMD EPYC).", "r²SCAN+rVV10 relaxation in our DFT code, with the learned potential PET-MAD choosing the steps, 2 runs (160 to 166 atoms): 46 to 223 s each on 16 vCPUs (AMD EPYC).", "r²SCAN+rVV10 single point in our DFT code, with a search for lower electronic states, 4 runs (160 to 166 atoms): 113 to 730 s each on 16 vCPUs (AMD EPYC).", "r²SCAN+rVV10 relaxation of a molecule in our DFT code, with the learned potential PET-MAD choosing the steps (6 atoms): 49 s on 8 vCPUs (AMD EPYC).", "r²SCAN+rVV10 single point of a molecule in our DFT code, with a search for lower electronic states (6 atoms): 43 s on 8 vCPUs (AMD EPYC).", "r²SCAN+rVV10 search for saddles and their ends in our DFT code, with the learned potential PET-MAD choosing the steps (166 atoms): 263 s on 16 vCPUs (AMD EPYC).", "rev-vdW-DF2 single point of a molecule in our DFT code, with a search for lower electronic states (6 atoms): 20 s on 8 vCPUs (AMD EPYC).", "RPBE single point of a molecule in our DFT code, with a search for lower electronic states (6 atoms): 13 s on 8 vCPUs (AMD EPYC).", "HSE06-D3(BJ) single point of a molecule in our DFT code, with a search for lower electronic states (6 atoms): 22 s on 8 vCPUs (AMD EPYC).", "ωB97M-V single point of a molecule in our DFT code, with a search for lower electronic states (6 atoms): 44 s on 8 vCPUs (AMD EPYC).", "rev-vdW-DF2 single point in our DFT code, with a search for lower electronic states, 2 runs (160 to 166 atoms): 60 to 121 s each on 16 vCPUs (AMD EPYC).", "RPBE single point in our DFT code, with a search for lower electronic states, 2 runs (160 to 166 atoms): 47 to 168 s each on 16 vCPUs (AMD EPYC, Intel Xeon).", "HSE06-D3(BJ) single point in our DFT code, with a search for lower electronic states, 2 runs (160 to 166 atoms): 22 to 34 s each on one H200.", "ωB97M-V single point in our DFT code, with a search for lower electronic states, 2 runs (160 to 166 atoms): 67 to 74 s each on one H200.", "r²SCAN+rVV10 force constants by finite differences in our DFT code, 2 runs (160 to 166 atoms): 451 to 849 s each on 16 vCPUs (AMD EPYC).", "r²SCAN+rVV10 force constants by finite differences in our DFT code (6 atoms): 69 s on 8 vCPUs (AMD EPYC).", "single points of a molecule or a capped cluster in HSE06-D3(BJ), ωB97M-V, r²SCAN+rVV10, in a triple-zeta basis, in our DFT code, 3 runs (6 to 20 atoms): 4 to 12 s each on 8 vCPUs (AMD EPYC).", "CCSD(T) of a molecule or a capped cluster in a triple-zeta basis, with MP2 in a quadruple-zeta one, in our DFT code, 2 runs (6 to 14 atoms): 6 to 69 s each on 8 vCPUs (AMD EPYC).", "CCSD(T) of a molecule or a capped cluster in a triple-zeta basis, with MP2 in a quadruple-zeta one, in our DFT code (20 atoms): 80 s on 16 vCPUs (AMD EPYC)."]}